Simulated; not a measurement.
{"property": "core-level binding energies and their shifts (XPS)", "surface": "bare MgO(100)", "species": "SiH3(NiPr2) ((diisopropylamino)silane), adsorbed whole. Its Si is bonded to 1 O of the surface; 2 of its H are each bonded to 1 Mg of the surface.", "structure_from": "r²SCAN+rVV10 in our DFT code relaxed it, after a search with a learned potential. It's the lowest structure found in which the adsorbate stays whole, and its reactions, which may lead lower, weren't searched for. In that functional it lies at -1.09 eV from the clean slab and the free adsorbate.", "series": ["Core levels after adsorption of the monoaminosilanes on bare MgO(100), changing the amino group", "Core levels after adsorption of SiH3(NiPr2) on bare oxides, changing the oxide"], "slab": "The slab was cut from the bulk crystal, with 3 planes, of which the lowest is held. Its back is bare and relaxed. Here its cell has 48 Mg, 48 O, Si, 17 H, 6 C and N in all, on 1.41 nm², which makes 0.71 of the added species per nm².", "definition": "A binding energy is the energy that takes one electron out of that atom's core shell, with the other electrons relaxed and the nuclei held, as in the main line of an X-ray photoelectron spectrum (XPS). It counts from the clean face's vacuum level, with the substrate's own lines held where they are on the clean face, as spectra are aligned in practice. A measured spectrum counts from the sample's Fermi level, and so lies several eV lower, so it's the distances between the lines here, the substrate's included, that compare with one. A shift is this line less the other, so that a positive one is a higher binding energy. Its initial-state part is the change in the depth of the shell's Kohn–Sham level without a hole, and its final-state part is the rest, which is negative where the hole is better screened. Satellites, multiplets and vibrations are left out.", "method": "Plane-wave PAW DFT in VASP 6.6.1, in r²SCAN, HSE06 and PBEsol, all on that one structure, with a cutoff of 450 eV, real-space projectors, Gaussian smearing of 0.05 eV, the Γ point, and the Coulomb kernel cut off across the vacuum. The PAW files are Mg_GW, O, Si_GW, H, C and N_GW. Each energy is the difference of two self-consistent total energies, with and without the hole (ΔSCF). The hole is spherical and has no spin, and the rest of the core is frozen. The runs have no spin. The electron leaves the slab. Our own classical correction turns the thin slab, with a hole in every cell, into a thick solid with one hole. It treats the hole as a charge in a layered dielectric (after Komsa and Pasquarello, Phys. Rev. Lett. 110, 095505, 2013), whose permittivity is the slab's own answer to a field in r²SCAN. With a hole the bands' fillings are held, with few or no empty bands, so VASP's warnings of too few bands and of their order are expected. The energy is minimised until a step gains under 3 meV, or for at most 16 steps (twice, if those still gain over 30), in PBEsol from the ground state's orbitals, and then in each other functional from the last one's. That aims at the state which grows out of the ground state, though where the hole pulls an empty level down, electrons can drift into it. Charges are Bader's, from critic2, and count the hole's own. They're only a rough guide to a shift, since a hole makes its atom's basin swell, and the border between two atoms of one element moves easily. So a species' gain of Bader electrons overstates what the hole draws from the slab, most of all where its atom is bonded to the surface. A bond here is a distance within about 0.4 Å of the sum of two covalent radii.", "scale": "The calculation gives only differences, so each functional is made to match one measured line of each element, which no shift depends on: Si 2p3/2 at 107.1 eV in SiH4 gas (our estimate from the 107.3 eV that Ozaki et al., 2016 give for Si 2p, which we take for the doublet's centre); N 1s at 405.52 eV in NH3 gas (as given by Jana and Herbert, 2023); C 1s at 290.84 eV in CH4 gas (as given by Wang and Chong, 2025); O 1s at 539.9 eV in H2O gas (as given by Ozaki et al., 2016); Mg 2p3/2 at 49.5 eV from the Fermi level in magnesium (as given by the X-Ray Data Booklet), with HSE06 made to match r²SCAN on MgCp2 gas instead. ", "known_errors": "Our lab check was on OH, water and small molecules on oxides, half of them on TiO₂. r²SCAN missed 14 measured shifts between two lines of one element in one sample by 0.30 eV on average, or 11% of their mean size (HSE06 by 0.31 eV and PBEsol by 0.29 eV), and by 1.1 at most, and had the right sign in 14 of the 14 of 0.2 eV or more. It missed 4 distances between lines of unlike elements by 0.34 eV on average, or 0.16% (HSE06 by 0.26 eV and PBEsol by 0.53 eV), and by 0.5 at most. That met our own marks. It had no case like this one, with such a species on this sort of substrate, so these values' errors may be larger. The scale of Mg is set in a metallic crystal, and carries over to other materials less well. On such scales r²SCAN's binding energies of gases were off from measurements by -0.1 to +0.1 eV for Sn, -1.2 to -0.3 eV for Ti, -1.1 to -0.3 eV for Cr, +0.3 to +0.4 eV for Fe and +0.2 to +0.9 eV for Co (at most 0.3%), and no other element was tested. A distance between such a line and another element's has that error too, and shifts between like compounds should be surer. On the molecules by which we chose the PAW files, r²SCAN's shifts differed on average from those of all-electron PySCF, whose whole core relaxes, by 0.18 eV for Si (7%; 6 molecules; 0.11 eV in the final-state part alone), 0.04 eV for N (1%; 8 molecules; 0.02 eV in the final-state part alone), 0.05 eV for C (1%; 10 molecules; 0.03 eV in the final-state part alone), 0.03 eV for O (2%; 8 molecules; 0.05 eV in the final-state part alone) and 0.29 eV for Mg (12%; 4 molecules; 0.07 eV in the final-state part alone). In tests on a few insulators and semiconductors, a line moved by 0.03 eV on average and 0.16 at most with the holes twice as far apart, at the same coverage (21 holes, in PBEsol); by 0.03 eV on average and 0.10 at most with a thicker slab (9 holes, in PBEsol); by 0.01 eV on average and 0.08 at most with a finer k-mesh (15 holes, in PBEsol); by 0.03 eV on average and 0.13 at most with a cutoff of 600 eV and exact projectors (9 holes, in r²SCAN). Between our thin slabs of one compound, the distance of the substrate's own lines from each other varies by up to about 0.4 eV (0.7 in SrTiO₃). No shift of a surface species from a free molecule was checked against measurements, and such a one also has the error of the face's vacuum level. The lines are for this coverage, and include the field of the species in the other cells. In three PBEsol tests outside metals, a quarter of the coverage moved a line by 0.14 to 0.37 eV, or 14 to 27% of the species' change to the vacuum level. A line also depends on its structure: bonds 0.02 Å shorter moved one molecule's Hf 4f by 0.22 eV.", "substrate": {"about": "Its own lines are of a hole on one atom near the clean slab's middle, which is only 2 Å under its outermost atoms, moved by their initial-state shifts to the mean of that element's atoms there.", "binding_energy_eV": {"Mg 2p3/2": {"r²SCAN": 53.14, "HSE06": 53.14, "PBEsol": 53.01}, "O 1s": {"r²SCAN": 533.87, "HSE06": 533.69, "PBEsol": 534.04}}, "electronic_permittivity_in_the_slab's_middle_in_r²SCAN": 3.1, "change_of_the_vacuum_level_from_the_clean_face's_in_r²SCAN_eV": 0.21}, "lines": [{"line": "Si 2p3/2", "atom": "Si1", "which_is": "Si in SiH3(NiPr2), bonded to 3 H and N, and to O of the surface", "atoms_like_it_with_itself": 1, "bond_lengths_ang": {"H": [1.54, 1.57, 1.58], "N": [1.76], "surface O": [1.73]}, "height_over_the_clean_face's_outermost_heavy_atom_ang": 1.9, "binding_energy_eV": {"r²SCAN": 105.11, "HSE06": 105.13, "PBEsol": 105.03}, "shifts": [{"from": "free SiH3(NiPr2)'s Si bonded to 3 H and N", "eV": {"r²SCAN": -1.3, "HSE06": -1.31, "PBEsol": -1.36}, "initial-state_part_in_r²SCAN_eV": -0.04, "final-state_part_in_r²SCAN_eV": -1.26}], "in_r²SCAN": {"bader_charge_without_and_with_the_hole_e": [2.88, 2.33], "species'_gain_of_bader_electrons_with_the_hole": 0.28, "correction_for_the_hole's_images_already_included_eV": 2.2}}, {"line": "N 1s", "atom": "N2", "which_is": "N in SiH3(NiPr2), bonded to 2 C and Si", "atoms_like_it_with_itself": 1, "bond_lengths_ang": {"C": [1.48, 1.49], "Si": [1.76]}, "height_over_the_clean_face's_outermost_heavy_atom_ang": 2.9, "binding_energy_eV": {"r²SCAN": 402.31, "HSE06": 402.33, "PBEsol": 402.5}, "shifts": [{"from": "free SiH3(NiPr2)'s N bonded to 2 C and Si", "eV": {"r²SCAN": -1.32, "HSE06": -1.33, "PBEsol": -1.31}, "initial-state_part_in_r²SCAN_eV": -0.15, "final-state_part_in_r²SCAN_eV": -1.17}], "in_r²SCAN": {"bader_charge_without_and_with_the_hole_e": [-1.5, -1.32], "species'_gain_of_bader_electrons_with_the_hole": 0.14, "correction_for_the_hole's_images_already_included_eV": 2.31}}, {"line": "C 1s", "atom": "C3", "which_is": "C in SiH3(NiPr2), bonded to H, N and 2 C", "atoms_like_it_with_itself": 2, "bond_lengths_ang": {"H": [1.09], "N": [1.48], "C": [1.53, 1.53]}, "height_over_the_clean_face's_outermost_heavy_atom_ang": 3.2, "binding_energy_eV": {"r²SCAN": 289.81, "HSE06": 289.83, "PBEsol": 289.88}, "shifts": [{"from": "free SiH3(NiPr2)'s C bonded to H, N and 2 C", "eV": {"r²SCAN": -1.55, "HSE06": -1.57, "PBEsol": -1.55}, "initial-state_part_in_r²SCAN_eV": -0.61, "final-state_part_in_r²SCAN_eV": -0.94}], "in_r²SCAN": {"bader_charge_without_and_with_the_hole_e": [0.38, -0.72], "species'_gain_of_bader_electrons_with_the_hole": 0.11, "range_of_the_like_atoms'_initial-state_shifts_from_this_one_eV": [0.0, 0.17], "correction_for_the_hole's_images_already_included_eV": 2.35}}, {"line": "C 1s", "atom": "C4", "which_is": "C in SiH3(NiPr2), bonded to 3 H and C", "atoms_like_it_with_itself": 4, "bond_lengths_ang": {"H": [1.09, 1.09, 1.09], "C": [1.53]}, "height_over_the_clean_face's_outermost_heavy_atom_ang": 4.5, "binding_energy_eV": {"r²SCAN": 289.17, "HSE06": 289.16, "PBEsol": 289.2}, "shifts": [{"from": "free SiH3(NiPr2)'s C bonded to 3 H and C", "eV": {"r²SCAN": -1.13, "HSE06": -1.15, "PBEsol": -1.13}, "initial-state_part_in_r²SCAN_eV": -0.38, "final-state_part_in_r²SCAN_eV": -0.75}], "in_r²SCAN": {"bader_charge_without_and_with_the_hole_e": [0.06, -1.09], "species'_gain_of_bader_electrons_with_the_hole": 0.1, "range_of_the_like_atoms'_initial-state_shifts_from_this_one_eV": [-0.04, 0.15], "correction_for_the_hole's_images_already_included_eV": 2.49}}, {"line": "O 1s", "atom": "O5", "which_is": "surface O bonded to 5 Mg, and to Si of the species", "atoms_like_it_with_itself": 1, "bond_lengths_ang": {"Mg": [2.18, 2.19, 2.2, 2.25, 2.3], "species Si": [1.73]}, "height_over_the_clean_face's_outermost_heavy_atom_ang": 0.2, "binding_energy_eV": {"r²SCAN": 535.25, "HSE06": 535.09, "PBEsol": 535.32}, "shifts": [{"from": "the substrate's own line", "eV": {"r²SCAN": 1.38, "HSE06": 1.4, "PBEsol": 1.28}, "initial-state_part_in_r²SCAN_eV": 1.46, "final-state_part_in_r²SCAN_eV": -0.08}], "in_r²SCAN": {"bader_charge_without_and_with_the_hole_e": [-1.7, -0.99], "correction_for_the_hole's_images_already_included_eV": 2.08}}, {"line": "Mg 2p3/2", "atom": "Mg6", "which_is": "surface Mg bonded to H and 5 O", "atoms_like_it_with_itself": 2, "bond_lengths_ang": {"H": [1.96], "O": [2.03, 2.12, 2.12, 2.13, 2.2]}, "height_over_the_clean_face's_outermost_heavy_atom_ang": 0.0, "binding_energy_eV": {"r²SCAN": 53.59, "HSE06": 53.63, "PBEsol": 53.43}, "shifts": [{"from": "the substrate's own line", "eV": {"r²SCAN": 0.45, "HSE06": 0.48, "PBEsol": 0.42}, "initial-state_part_in_r²SCAN_eV": 0.38, "final-state_part_in_r²SCAN_eV": 0.07}], "in_r²SCAN": {"bader_charge_without_and_with_the_hole_e": [1.67, 2.25], "correction_for_the_hole's_images_already_included_eV": 2.01}}], "agreement_of_the_functionals": {"shifts_whose_sign_they_agree_on": 6, "shifts_whose_sign_they_disagree_on": 0, "their_mean_span": "0.05 eV, or 4% of the shifts' mean size"}, "clean_face's_top_atoms'_binding_energies_in_r²SCAN_eV": ["O bonded to 5 Mg, 0.0 Å deep: 533.71", "Mg bonded to 5 O, 0.0 Å deep: 53.87"], "structure": {"about": "In Å, with z along the outward normal. The atoms with lines are numbered, and the rest of the species and the slab's nearest atoms follow.", "cell_ang": [[11.866, 0.0, 0.0], [0.0, 11.866, 0.0], [0.0, 0.0, 20.0]], "atoms": ["Si1 0.00 0.00 0.00", "N2 -1.10 0.98 0.97", "C3 -2.44 0.46 1.33", "C4 -2.44 -0.33 2.64", "O5 -0.04 0.07 -1.73", "Mg6 -1.57 -1.50 -1.86", "H 1.09 -1.03 0.35", "H 1.06 1.15 0.04", "H -1.07 -1.16 0.00", "C -3.50 1.56 1.34", "C -0.61 2.01 1.93", "C 0.61 1.56 2.73", "C -0.39 3.37 1.29", "H -3.42 2.23 2.20", "H -3.42 2.18 0.44", "H -4.50 1.11 1.38", "H -2.71 -0.23 0.53", "H -2.16 0.30 3.49", "H -1.74 -1.16 2.58", "H -3.44 -0.73 2.84", "H -1.42 2.14 2.66", "H 1.50 1.49 2.11", "H 0.43 0.58 3.19", "H 0.81 2.27 3.54", "H -1.31 3.71 0.80", "H -0.12 4.11 2.05", "H 0.40 3.33 0.54", "Mg 1.52 1.60 -1.85", "O -3.01 -2.93 -1.90", "O -1.49 -1.42 -3.98", "O 0.00 -2.93 -1.92", "O -3.00 0.07 -1.91", "Mg -1.58 1.62 -1.88", "Mg 1.54 -1.51 -1.88", "Mg -0.02 0.06 -4.03", "O -0.03 3.03 -1.93", "O -3.01 3.05 -1.90", "Mg -4.49 1.54 -1.93", "Mg -1.50 4.52 -1.93", "Mg -1.50 -4.40 -1.93", "Mg -4.48 -1.43 -1.93", "O 2.95 0.04 -1.91", "Mg -2.99 -2.91 -4.01", "Mg 1.46 4.51 -1.94", "Mg -0.02 -2.91 -4.00", "Mg -2.99 0.06 -3.99", "O -1.50 1.53 -3.98", "O 1.45 1.52 -3.98", "O 1.45 -1.42 -3.98", "O 2.96 3.04 -1.89", "Mg -4.48 4.51 -1.93"]}, "run_times": ["the ground state of a slab in VASP, in PBEsol and then r²SCAN and then HSE06, with its answer to a field (121 atoms): 501 s on 16 vCPUs (Intel Xeon).", "a core hole of a slab in VASP, in PBEsol and then r²SCAN and then HSE06, 6 runs (121 atoms): 318 to 650 s each on 16 vCPUs (AMD EPYC, Intel Xeon)."]}